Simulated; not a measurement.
{"formula": "Nb2VO6", "space_group": "P4_2/mnm", "property": "infrared spectrum", "method": {"name": "r²SCAN+U (U = 1 eV on V), from the harmonic vibrations at Γ and the Born charges, with those charges from Berry phases, and with the electronic permittivity in HSE06", "program": "dft", "known_error": "In our tests of r²SCAN on 200 measured infrared and Raman lines of 41 crystals, half of the frequencies were within 1.6% and nine in ten within 7%, soft ones worst, but no intensity was compared with a measurement; none of those tests was on a magnet."}, "notes": ["In our tests HSE06's electronic permittivity was 5% below the measured one in MnO, and 7 to 25% below PBEsol+U's in four oxides.", "By symmetry, the optical modes are 4A1g + 2B1g + 4B2g + 6Eg, seen in Raman spectra alone; 4A2u + 8Eu, seen in infrared spectra alone; and A1u + 2A2g + 5B1u + B2u, seen in neither.", "Only a few kinds of bond are examined in naming a mode's motion, so it may also stretch others.", "The magnetic order has less symmetry than the atoms, and the modes are averaged over its domains, so any splitting that it causes is left out.", "The lines are at their harmonic, transverse frequencies, and a negative one is imaginary. Stability away from Γ wasn't calculated. Intensities are areas, averaged over directions and for a mole of the formula as it's written. A relative one has the largest as 100, and is null where symmetry forbids the line. Brackets give the direction of the field that is absorbed. Only the main shares of the kinetic energy are given.", "The remaining notes are on the crystal's structure and ground state.", "In our tests on oxides, the gap in r²SCAN with a U missed measured ones by 0.5 eV on average, and was about as often too wide as too narrow.", "r²SCAN+U can choose the wrong magnetic order, or give one to a crystal that really has none."], "values": {"infrared_active_lines": 12, "strongest_line_cm-1": null, "as_calculated_for_the_unstable_structure": {"strongest_line_cm-1": 197, "its_intensity_km_per_mol": 6151, "total_intensity_km_per_mol": 17783, "highest_polar_longitudinal_frequency_cm-1": 768, "lines": [{"frequency_cm-1": -63, "symmetry": "Eg", "relative_intensity": null, "raman_active": true, "kinetic_energy": "Nb 100%"}, {"frequency_cm-1": 135, "symmetry": "B1g", "relative_intensity": null, "raman_active": true, "kinetic_energy": "O 100%"}, {"frequency_cm-1": 150, "symmetry": "B1u", "relative_intensity": null, "raman_active": false, "kinetic_energy": "Nb 71%, V 17%"}, {"frequency_cm-1": 167, "symmetry": "Eu (⊥ c)", "relative_intensity": 0, "raman_active": false, "kinetic_energy": "V 52%, Nb 33%"}, {"frequency_cm-1": 197, "symmetry": "A2u (∥ c)", "relative_intensity": 100, "raman_active": false, "kinetic_energy": "O 55%, Nb 41%", "motion": "stretches Nb–O"}, {"frequency_cm-1": 207, "symmetry": "A1u", "relative_intensity": null, "raman_active": false, "kinetic_energy": "O 100%"}, {"frequency_cm-1": 209, "symmetry": "A2g", "relative_intensity": null, "raman_active": false, "kinetic_energy": "O 100%"}, {"frequency_cm-1": 209, "symmetry": "Eu (⊥ c)", "relative_intensity": 63, "raman_active": false, "kinetic_energy": "Nb 44%, O 35%, V 21%"}, {"frequency_cm-1": 217, "symmetry": "Eg", "relative_intensity": null, "raman_active": true, "kinetic_energy": "O 94%"}, {"frequency_cm-1": 245, "symmetry": "Eg", "relative_intensity": null, "raman_active": true, "kinetic_energy": "Nb 80%, O 20%"}, {"frequency_cm-1": 256, "symmetry": "B1u", "relative_intensity": null, "raman_active": false, "kinetic_energy": "V 73%, Nb 20%"}, {"frequency_cm-1": 266, "symmetry": "B2g", "relative_intensity": null, "raman_active": true, "kinetic_energy": "Nb 67%, O 33%"}, {"frequency_cm-1": 272, "symmetry": "Eu (⊥ c)", "relative_intensity": 15, "raman_active": false, "kinetic_energy": "O 56%, V 41%"}, {"frequency_cm-1": 286, "symmetry": "A2u (∥ c)", "relative_intensity": 6, "raman_active": false, "kinetic_energy": "V 79%, O 18%", "motion": "stretches V–O"}, {"frequency_cm-1": 302, "symmetry": "Eu (⊥ c)", "relative_intensity": 3, "raman_active": false, "kinetic_energy": "O 78%, V 22%"}, {"frequency_cm-1": 311, "symmetry": "A1g", "relative_intensity": null, "raman_active": true, "kinetic_energy": "Nb 92%"}, {"frequency_cm-1": 314, "symmetry": "Eu (⊥ c)", "relative_intensity": 2, "raman_active": false, "kinetic_energy": "V 39%, Nb 37%, O 24%"}, {"frequency_cm-1": 320, "symmetry": "B1g", "relative_intensity": null, "raman_active": true, "kinetic_energy": "O 100%"}, {"frequency_cm-1": 375, "symmetry": "B2u", "relative_intensity": null, "raman_active": false, "kinetic_energy": "O 100%"}, {"frequency_cm-1": 386, "symmetry": "Eg", "relative_intensity": null, "raman_active": true, "kinetic_energy": "O 96%", "motion": "stretches Nb–O"}, {"frequency_cm-1": 404, "symmetry": "B1u", "relative_intensity": null, "raman_active": false, "kinetic_energy": "O 87%", "motion": "stretches V–O and Nb–O"}, {"frequency_cm-1": 409, "symmetry": "A2g", "relative_intensity": null, "raman_active": false, "kinetic_energy": "O 100%"}, {"frequency_cm-1": 437, "symmetry": "Eg", "relative_intensity": null, "raman_active": true, "kinetic_energy": "O 90%", "motion": "stretches V–O and Nb–O"}, {"frequency_cm-1": 440, "symmetry": "Eu (⊥ c)", "relative_intensity": 2, "raman_active": false, "kinetic_energy": "O 86%", "motion": "stretches V–O"}, {"frequency_cm-1": 449, "symmetry": "A1g", "relative_intensity": null, "raman_active": true, "kinetic_energy": "O 94%"}, {"frequency_cm-1": 499, "symmetry": "Eu (⊥ c)", "relative_intensity": 37, "raman_active": false, "kinetic_energy": "O 82%, Nb 16%", "motion": "stretches Nb–O and V–O"}, {"frequency_cm-1": 500, "symmetry": "B2g", "relative_intensity": null, "raman_active": true, "kinetic_energy": "O 79%, Nb 21%", "motion": "stretches V–O"}, {"frequency_cm-1": 501, "symmetry": "A2u (∥ c)", "relative_intensity": 3, "raman_active": false, "kinetic_energy": "O 99%", "motion": "stretches Nb–O and V–O"}, {"frequency_cm-1": 525, "symmetry": "Eg", "relative_intensity": null, "raman_active": true, "kinetic_energy": "O 100%", "motion": "stretches Nb–O"}, {"frequency_cm-1": 531, "symmetry": "B1u", "relative_intensity": null, "raman_active": false, "kinetic_energy": "O 99%", "motion": "stretches Nb–O"}, {"frequency_cm-1": 539, "symmetry": "Eu (⊥ c)", "relative_intensity": 59, "raman_active": false, "kinetic_energy": "O 95%", "motion": "stretches Nb–O"}, {"frequency_cm-1": 566, "symmetry": "A1g", "relative_intensity": null, "raman_active": true, "kinetic_energy": "O 100%", "motion": "stretches Nb–O"}, {"frequency_cm-1": 593, "symmetry": "B1u", "relative_intensity": null, "raman_active": false, "kinetic_energy": "O 94%", "motion": "stretches Nb–O"}, {"frequency_cm-1": 643, "symmetry": "B2g", "relative_intensity": null, "raman_active": true, "kinetic_energy": "O 91%", "motion": "stretches Nb–O and V–O"}, {"frequency_cm-1": 645, "symmetry": "A1g", "relative_intensity": null, "raman_active": true, "kinetic_energy": "O 98%", "motion": "stretches Nb–O and V–O"}, {"frequency_cm-1": 767, "symmetry": "A2u (∥ c)", "relative_intensity": 0, "raman_active": false, "kinetic_energy": "O 99%", "motion": "stretches Nb–O"}, {"frequency_cm-1": 793, "symmetry": "B2g", "relative_intensity": null, "raman_active": true, "kinetic_energy": "O 97%", "motion": "stretches Nb–O"}]}}, "structure": {"cell": {"a": 4.778, "c": 9.104}, "sites": [["Nb", "4e", 0, 0, 0.3302], ["V", "2a", 0, 0, 0], ["O", "4f", 0.3111, 0.3111, 0], ["O", "8j", 0.2966, 0.2966, 0.3259]], "relaxed_in": "r²SCAN+U (U = 1 eV on V)", "starting_structure": "a guess, made by putting other elements into another crystal's structure, and relaxing or resizing it with learned potentials"}, "ground_state": {"method": "r²SCAN+U", "program": "dft", "energy_above_hull_meV_per_atom": 0, "magnetic_order": "antiferromagnetic"}, "notes_on_the_results": {"notes": ["No line or strength counts as a value, since the structure is unstable.", "The Born charges, as means over directions and each element's atoms, are 8.41 for Nb, 0.83 for V and −2.94 for O. A line's dipole needn't follow from the mean Born charges, since their principal values run from 6.54 to 10.04 for Nb, from −0.02 to 1.51 for V and from −5.56 to −1.19 for O.", "An imaginary frequency means that in r²SCAN+U the crystal would distort along that vibration. Moving the atoms along the vibration at 63i cm⁻¹ would lower the space group to P2_1/c or C2/m, or further, depending on how its components are combined."]}, "run_times": {"this_property": ["r²SCAN+U finite-difference Γ-point phonons with their ground state (36 atoms, 90 k-points, spin-polarised): 86 min on 16 vCPUs (AMD EPYC).", "r²SCAN+U single point with Berry-phase polarisation, 31 runs (36 atoms, 128 k-points, spin-polarised): 4.0 to 12 min each on 16 vCPUs, summing to 3.8 h.", "HSE06 single point (36 atoms, 24 k-points, spin-polarised): 11 min on 16 vCPUs (AMD EPYC).", "HSE06 DFPT permittivity and Born charges with their ground state (36 atoms, 24 k-points, spin-polarised): 88 min on 32 vCPUs (AMD EPYC).", "Together these used 134 vCPU-hours."]}}